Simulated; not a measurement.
{"formula": "Bi2Cu3O8", "space_group": "P2_1/c", "property": "relaxed structure and formation energy", "method": {"name": "r²SCAN", "program": "dft", "known_error": "On oxides and halides in our tests, it missed measured formation enthalpies by 0.07 eV per atom and volumes by 1% on average. Its competing phases and elements may have used any of our builds. Put on one zero, their energies agreed within 0.13 meV per atom in nine of ten, but about one magnetic run in fifty ended in another state."}, "notes": ["The values with spin–orbit coupling rest on a further run, with no atom moved. All the others leave it out. In our tests on four compounds of Pb, formation energies lay 0.12 eV per atom below measured enthalpies on average without the coupling, and 0.03 below with it.", "The hull is built from a list of measured and predicted phases of these elements, in the same method. Most of those were relaxed by a learned potential and then loosely by DFT, which in a few left the potential's cell as it was.", "In our tests the cohesive energies of 22 transition metals missed by 0.4 eV per atom on average, and a compound carries its elements' errors in proportion.", "Without spin–orbit coupling, which lowers free atoms of Tl, Pb, Bi and Po, the cohesive energy is too high.", "The states at the Fermi level are averaged over about 0.1 eV.", "A label such as Cu1 counts that element's sites, in the structure's order.", "The formation energy is relative to rhombohedral Bi, fcc Cu and O₂ molecules.", "r²SCAN binds monovalent Cu in oxides too weakly against divalent Cu and the metal, by about 0.1 eV for each Cu atom in our test against measurement. So it makes Cu₂O unstable against CuO and Cu, though the real one is stable."], "caution": "Some of these results are doubtful; see the notes after them.", "structure": {"cell": {"a": 5.571, "b": 11.557, "c": 5.45, "beta": 110.53}, "sites": [["Bi", "4e", 0.2851, 0.0968, 0.5823], ["Cu", "2a", 0, 0, 0], ["Cu", "4e", 0.2373, 0.7393, 0.2613], ["O", "4e", -0.001, 0.2458, 0.5713], ["O", "4e", 0.1247, 0.5437, 0.2467], ["O", "4e", 0.3181, 0.5064, 0.758], ["O", "4e", 0.4744, 0.7499, 0.0924]], "relaxed_in": "r²SCAN", "before_relaxation": {"source": "a guess, made by putting other elements into another crystal's structure, and relaxing or resizing it with learned potentials", "space_group": "P2_1/c", "cell": {"a": 5.586, "b": 11.831, "c": 5.348, "beta": 111.24}, "sites": [["Bi", "4e", 0.2862, 0.0947, 0.5893], ["Cu", "2a", 0, 0, 0], ["Cu", "4e", 0.2341, 0.7403, 0.228], ["O", "4e", 0.0036, 0.2412, 0.6124], ["O", "4e", 0.1196, 0.5474, 0.244], ["O", "4e", 0.323, 0.5005, 0.7529], ["O", "4e", 0.4724, 0.7476, 0.0657]]}}, "values": {"formation_energy_eV_per_atom": -0.792, "energy_above_hull_meV_per_atom": 93, "cohesive_energy_eV_per_atom": 3.79, "band_gap_eV": 0.0, "states_at_fermi_level_per_eV_per_atom": 0.33, "unenhanced_sommerfeld_coefficient_mJ_per_K2_per_mol_of_atoms": 0.78, "density_g_per_cm3": 7.45, "volume_Å3_per_atom": 12.64, "magnetic_order": "none", "formation_energy_with_spin_orbit_eV_per_atom": -0.719, "band_gap_with_spin_orbit_eV": 0.0, "states_at_fermi_level_with_spin_orbit_per_eV_per_atom": 0.33, "dimensions_of_bonding": 3, "is_polar": false, "nearest_neighbours_Å": {"Cu–O": 1.82, "Bi–O": 2.19}, "neighbours": {"Bi": "7 O at 2.19 to 2.59 Å", "Cu1": "4 O (2 at 1.82 and 2 at 1.84 Å) [CuO₄ square]", "Cu2": "5 O (4 at 1.83 to 1.86 and 1 at 2.34 Å) [distorted CuO₅ square pyramid]", "O1": "2 Cu at 1.83 and 1.85 Å (96° apart) and 1 Bi at 2.33 Å", "O2": "2 Cu at 1.82 and 2.34 Å and 2 Bi at 2.19 and 2.44 Å", "O3": "1 Cu at 1.84 Å and 2 Bi at 2.19 and 2.32 Å", "O4": "2 Cu at 1.83 and 1.86 Å (96° apart) and 2 Bi at 2.53 and 2.59 Å"}, "shortest_distances_of_other_pairs_Å": {"Cu–Cu": 2.74, "Bi–Cu": 3.13, "Bi–Bi": 3.61}, "lowest_mixture_of_other_formulas": [{"formula": "BiCu2O4", "space_group": "I4_1/a", "share_of_atoms": 0.808, "formation_energy_eV_per_atom": -0.937, "structure_is_from": "our own calculations"}, {"formula": "BiO2", "space_group": "C2/c", "share_of_atoms": 0.115, "formation_energy_eV_per_atom": -1.1, "structure_is_from": "the Materials Project"}, {"formula": "O2", "space_group": "C2/m", "share_of_atoms": 0.077, "formation_energy_eV_per_atom": -0.028, "structure_is_from": "the Materials Project"}], "energy_above_that_mixture_meV_per_atom": 93}, "notes_on_the_results": {"notes": ["DFT reaches this structure both by itself and after a learned potential has taken the relaxation's first steps. No distortion of lower symmetry was looked for, except any that an order of spins or orbitals brings, so the crystal may be unstable against one.", "Through its 7 O, Bi shares edges with 2 Bi and 3 Cu, and corners with 2 Bi and 6 Cu. Through its 4 O, Cu1 shares edges with 2 Bi, and corners with 4 Bi and 2 Cu (Cu–O–Cu 114°). Through its 5 O, Cu2 shares edges with 2 Bi and 2 Cu, and corners with 4 Bi and 1 Cu (Cu–O–Cu 114°).", "Learned potentials relaxed some other structures of this formula and put them higher, and DFT didn't calculate them, so one may still be lower.", "No lower state came from starting with parallel or opposed spins.", "By the formula's charges, there are holes on its Cu or its anions, which r²SCAN may spread too far. So the real crystal may have moments or a gap, as most other salts with such holes do in our calculations."]}, "run_times": {"relaxation_and_ground_state": ["The learned potential PET-MAD, first guess at the structure, which DFT may not use (26 atoms): 19 s on 4 vCPUs (AMD EPYC).", "r²SCAN single point (26 atoms, 24 k-points, spin-polarised): 36 s on 4 vCPUs (AMD EPYC).", "r²SCAN single point, 12 runs: from 13 s (26 atoms, 96 k-points, light settings) to 51 s (26 atoms, 96 k-points, spin-polarised, light settings) on 16 vCPUs (AMD EPYC), summing to 6.2 min.", "r²SCAN relaxation, 2 runs (26 atoms, 6 steps): 25 s (48 k-points) and 26 s (132 k-points) on 16 vCPUs (AMD EPYC).", "r²SCAN single point with band energies (26 atoms, 140 k-points, bands at 244 k-points): 50 s on 16 vCPUs (AMD EPYC).", "r²SCAN single point with density of states (26 atoms, 72 k-points, 576-point k-mesh for the density of states): 32 s on 16 vCPUs (AMD EPYC).", "r²SCAN+SOC single point with density of states (26 atoms, 72 k-points, 576-point k-mesh for the density of states): 3.2 min on 16 vCPUs (AMD EPYC).", "Together these used 3.2 vCPU-hours."]}}